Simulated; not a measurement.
{"formula": "Cs2ZnSnCl6", "space_group": "Fm-3m", "property": "refractive index and optical absorption", "method": {"name": "r²SCAN+rVV10 by independent particles, moved to HSE06's gap, without excitons, local fields, phonons or spin–orbit coupling", "program": "dft", "known_error": "In our tests on 54 crystals with direct gaps over 1.2 eV, it missed the refractive index measured below the gap by 3% on average, while Abbe numbers were about a quarter too high, and absorption near the edge was often only half the measured."}, "notes": ["The onsets share the error of HSE06's gap. In our tests on 31 oxides and halides of Zn, Cd, Ga, In, Ge, Sn or Sb, HSE06's gap was nearly always narrower than the measured one, by 0.55 eV on average.", "Coordinates of k are in the reciprocal axes of the conventional cell.", "The remaining notes are on the crystal's structure and ground state.", "The gap of a halide in r²SCAN+rVV10 is typically 25 to 35% too narrow, by our tests."], "structure": {"cell": {"a": 10.466}, "sites": [["Cs", "8c", 0.25, 0.25, 0.25], ["Zn", "4a", 0, 0, 0], ["Sn", "4b", 0.5, 0.5, 0.5], ["Cl", "24e", 0.2349, 0, 0]], "relaxed_in": "r²SCAN+rVV10", "starting_structure": "a calculated one from the Alexandria database"}, "values": {"refractive_index_at_long_wavelengths": 1.97, "electronic_permittivity": 3.86, "refractive_index_at_589_nm": 2.06, "abbe_number": 12, "onset_of_direct_absorption_at_1_per_μm_eV": 3.49, "onset_above_band_gap_eV": 0.82, "onset_of_direct_absorption_at_10_per_μm_eV": 3.49, "direct_absorption_at_589_nm_per_μm": 0, "efficiency_of_an_ideal_solar_cell_0.5_μm_thick_by_direct_absorption_percent": 0.9}, "ground_state": {"method": "r²SCAN+rVV10", "program": "dft", "energy_above_hull_meV_per_atom": 28, "magnetic_order": "none"}, "notes_on_the_results": {"notes": ["Every transition is moved up by 0.58 eV, which makes the least direct gap 3.49 eV, as in HSE06. The band gap in HSE06 is 2.67 eV, and without phonons nothing is absorbed between the two.", "The transition across r²SCAN+rVV10's least direct gap, at a point near k = (0.57, 0.51, 0.42), is allowed: its Kane energy 2|p|²/m is 3.12 eV, as a mean over polarisations.", "Up to 10 eV, the mean ε₂, smoothed by 0.1 eV, has peaks of 4.4 at 3.7 eV, 3.9 at 5.0 eV, 2.9 at 6.7 eV and 4.0 at 9.5 eV.", "Sunlight (AM1.5G) offers 4.3 mA/cm² above the band gap of 2.67 eV, of which a film 500 nm thick on a mirror, with no reflection at its front, absorbs 0.4 by direct transitions. With only the radiative loss of a perfect absorber with that gap, a film's efficiency would be 0.9%. With so indirect a gap a real film also absorbs with a phonon's help, as silicon does, and could be far more efficient."]}, "run_times": {"this_property": ["HSE06 single point with band energies (10 atoms, 3×3×3 k-mesh, bands at 4 k-points): 11 s on 16 vCPUs (Intel Xeon).", "r²SCAN+rVV10 single point with independent-particle optics (10 atoms, 4×4×4 k-mesh, 95 bands, k·p interpolation between the k-points): 26 s on 4 vCPUs (Intel Xeon).", "r²SCAN+rVV10 single point with independent-particle optics (10 atoms, 4×4×4 k-mesh, 1 k-point for the optics, 22 empty bands): 25 s on 4 vCPUs (Intel Xeon).", "Together these used 6.3 vCPU-minutes."]}}